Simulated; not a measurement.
{"formula": "BaLa2Sc2O7", "space_group": "P4_2/mnm", "property": "electric field gradients and quadrupole couplings", "method": {"name": "r²SCAN", "program": "dft", "known_error": "In our tests on 74 crystals, 83 quadrupole couplings of various elements lay typically 10% from the measured ones, and within 25% four times in five, though small ones can be far off."}, "notes": ["The gradients are for atoms at rest. Vzz is the tensor's principal value of largest size. A coupling is the size of eQVzz/h, for the isotope's tabulated quadrupole moment Q (Stone, IAEA, INDC(NDS)-0833, 2021). A site's number counts its element's sites in the structure's order.", "The remaining notes are on the crystal's structure and ground state.", "The gap in r²SCAN is typically 20 to 30% too narrow, by our tests."], "caution": "Some of these results are doubtful; see the notes after them.", "values": {"sites": {"Ba": {"Vzz_1e21_V_per_m2": -8.45, "asymmetry": 0.69, "isotope": "137Ba", "quadrupole_coupling_size_MHz": 48.2, "highest_NQR_line_MHz": 26.0}, "La": {"Vzz_1e21_V_per_m2": 9.41, "asymmetry": 0.98, "isotope": "139La", "quadrupole_coupling_size_MHz": 46.9, "highest_NQR_line_MHz": 9.01}, "Sc": {"Vzz_1e21_V_per_m2": 2.53, "asymmetry": 0.34, "Vzz_axis": "towards a neighbouring O", "isotope": "45Sc", "quadrupole_coupling_size_MHz": 13.5, "highest_NQR_line_MHz": 2.85}, "O1": {"Vzz_1e21_V_per_m2": 0.78, "asymmetry": 1.0, "isotope": "17O", "quadrupole_coupling_size_MHz": 0.482, "highest_NQR_line_MHz": 0.128}, "O2": {"Vzz_1e21_V_per_m2": -1.36, "asymmetry": 0.13, "isotope": "17O", "quadrupole_coupling_size_MHz": 0.842, "highest_NQR_line_MHz": 0.252}, "O3": {"Vzz_1e21_V_per_m2": -0.89, "asymmetry": 0.4, "isotope": "17O", "quadrupole_coupling_size_MHz": 0.552, "highest_NQR_line_MHz": 0.161}, "O4": {"Vzz_1e21_V_per_m2": -1.67, "asymmetry": 0.27, "isotope": "17O", "quadrupole_coupling_size_MHz": 1.03, "highest_NQR_line_MHz": 0.306}, "O5": {"Vzz_1e21_V_per_m2": -1.43, "asymmetry": 0.51, "isotope": "17O", "quadrupole_coupling_size_MHz": 0.886, "highest_NQR_line_MHz": 0.254}}}, "structure": {"cell": {"a": 5.824, "c": 20.665}, "sites": [["Ba", "4f", 0.2417, 0.2417, 0], ["La", "8j", 0.23, 0.23, 0.1836], ["Sc", "8j", 0.2443, 0.2443, 0.4007], ["O", "4e", 0, 0, 0.0941], ["O", "4e", 0, 0, 0.3759], ["O", "4g", 0.2814, 0.7186, 0], ["O", "8h", 0, 0.5, 0.11], ["O", "8j", 0.305, 0.305, 0.2921]], "relaxed_in": "r²SCAN", "starting_structure": "a calculated one from the Materials Project"}, "ground_state": {"method": "r²SCAN", "program": "dft", "energy_above_hull_meV_per_atom": 0, "magnetic_order": "none"}, "notes_on_the_results": {"notes": ["Where the asymmetry is near 1, Vzz's sign and axis say little."]}, "run_times": {"this_property": ["r²SCAN single point with electric field gradients (48 atoms, 64 k-points): 22 s on 16 vCPUs (AMD EPYC)."]}}